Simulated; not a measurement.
{"formula": "LiCoO2", "space_group": "R-3m", "property": "relaxed structure and ground state", "method": {"name": "vdW-DF-cx", "program": "VASP 6.6.1", "in_general": "The crystal is relaxed with density functional theory in VASP, a plane-wave PAW code, using vdW-DF-cx, a nonlocal van der Waals functional, with spin. DFT starts from a learned potential's guess (PET-MAD or PET-OMat) where that lies near the starting structure, and from the starting structure too where the guess goes far. A few collinear magnetic orders are tried wherever a moment survives, and the relaxation keeps the starting symmetry unless such an order lowers it. All this is at 0 K, for perfectly ordered crystals, without zero-point energy, spin–orbit coupling or a Hubbard U. VASP gives the energies, forces and stresses, and our own optimiser moves the atoms and the cell, with the stress corrected for the finite cutoff."}, "values": {"volume_Å3_per_atom": 7.99, "density_g_per_cm3": 5.09, "formation_energy_eV_per_atom": -1.604, "band_gap_eV": 1.08, "least_direct_gap_eV": 1.12, "magnetic_order": "none"}, "structure": {"cell": {"a": 2.823, "c": 13.881}, "sites": [["Li", "3a", 0, 0, 0], ["Co", "3b", 0, 0, 0.5], ["O", "6c", 0, 0, 0.2392]], "relaxed_in": "vdW-DF-cx", "starting_structure": "a measured one from the Crystallography Open Database", "before_relaxation": {"space_group": "R-3m", "cell": {"a": 2.815, "c": 14.052}, "sites": [["Li", "3a", 0, 0, 0], ["Co", "3b", 0, 0, 0.5], ["O", "6c", 0, 0, 0.2397]]}}, "measured": ["Measured at 298 K: a = 2.815 Å and c = 14.052 Å (Lin et al., Crystal Growth & Design, 2012; COD 4505482). The relaxed volume is 0.7% smaller. In the measured cell, the relaxed fractional coordinates put every atom within 0.01 Å of its measured place."], "notes_on_the_results": {"notes": ["Relaxed LiCoO₂: space group R-3m, 4 atoms in the primitive cell, 7.99 Å³ per atom, 5.09 g/cm³", "Neighbours: Li has 6 O at 2.09 Å [LiO₆ octahedron, angles 85 to 95°]. Co has 6 O at 1.92 Å [CoO₆ octahedron, angles 85 to 95°]. O has 3 Co at 1.92 Å and 3 Li at 2.09 Å. The shortest Li–Li distance is 2.82 Å, Co–Co 2.82 Å and Li–Co 2.83 Å.", "Formation energy: −1.604 eV per atom, from bcc Li (space group Im-3m), ferromagnetic hcp Co (space group P6_3/mmc) and O₂ molecules.", "Magnetism: no moments. No lower state came from starting with parallel or opposed spins.", "Band gap (vdW-DF-cx): 1.08 eV, indirect, from a point near k = (0.19, 0.01, 1.22) to a point near k = (0.27, 0, 1.12). At their nearest, the two edges' k-points lie 0.19 Å⁻¹ apart. The least direct gap is 1.12 eV, at a point near k = (0.25, 0, 1.1). Here k is in the reciprocal axes of the conventional cell."]}, "run_times": {"this_calculation": ["VASP, vdW-DF-cx single point, 7 runs: from 16 s (4 atoms, 196 k-points, light settings) to 11 min (8 atoms, 196 k-points, spin-polarised, light settings) on 16 vCPUs, summing to 24 min.", "The learned potential PET-OMat, finite-difference Hessian to precondition DFT's relaxation, 2 runs (4 atoms): 8 to 12 s each on 4 vCPUs (AMD EPYC).", "VASP, vdW-DF-cx relaxation, 2 runs (4 atoms, 3 steps): 37 s (196 k-points) and 64 s (784 k-points) on 16 vCPUs (Intel Xeon).", "VASP, vdW-DF-cx single point with band energies (4 atoms, 256 k-points, bands at 207 k-points): 28 s on 16 vCPUs (Intel Xeon).", "Together these used 7.0 vCPU-hours."]}}